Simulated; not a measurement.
{"formula": "Cu5Au2Ge", "space_group": "I4/mmm", "property": "electric field gradients and quadrupole couplings", "method": {"name": "r²SCAN", "program": "dft", "known_error": "These runs use's own PAW data, which differ from the ground state's."}, "notes": ["The gradients are for atoms at rest. Vzz is the tensor's principal value of largest size. A coupling is the size of eQVzz/h, for the isotope's tabulated quadrupole moment Q (Stone, IAEA, INDC(NDS)-0833, 2021). A site's number counts its element's sites in the structure's order.", "Spin–orbit coupling is left out, which can move the gradients at and beside Au. In our tests it moved some heavy elements' by next to nothing, and Bi's in Bi₂Se₃ by over half."], "caution": "Some of these results are doubtful; see the notes after them.", "values": {"sites": {"Cu1": {"Vzz_1e21_V_per_m2": -0.87, "asymmetry": 0.0, "isotope": "63Cu", "quadrupole_coupling_size_MHz": 4.64, "highest_NQR_line_MHz": 2.32}, "Cu2": {"Vzz_1e21_V_per_m2": 1.83, "asymmetry": 0.62, "isotope": "63Cu", "quadrupole_coupling_size_MHz": 9.74, "highest_NQR_line_MHz": 5.18}, "Au": {"Vzz_1e21_V_per_m2": 3.78, "asymmetry": 0.0, "Vzz_axis": "along c", "isotope": "197Au", "quadrupole_coupling_size_MHz": 50.0, "highest_NQR_line_MHz": 25.0}, "Ge": {"Vzz_1e21_V_per_m2": 2.66, "asymmetry": 0.0, "isotope": "73Ge", "quadrupole_coupling_size_MHz": 12.6, "highest_NQR_line_MHz": 2.1}}}, "structure": {"cell": {"a": 4.121, "c": 12.691}, "sites": [["Cu", "2a", 0, 0, 0], ["Cu", "8g", 0, 0.5, 0.1122], ["Au", "4e", 0, 0, 0.2458], ["Ge", "2b", 0, 0, 0.5]], "relaxed_in": "r²SCAN", "starting_structure": "a calculated one from the Alexandria database"}, "ground_state": {"method": "r²SCAN", "program": "dft", "energy_above_hull_meV_per_atom": 39, "magnetic_order": "none"}, "notes_on_the_results": {"notes": ["By Löwdin's projections in the DFT code, Au's d orbitals hold 9.76 electrons, and dxy + dx²−y² − (dxz + dyz)/2 − dz² is +0.01, with z along the axis of Vzz. These counts move charge from anions to cations, so they compare only between sites with like neighbours, and to about 0.03 electron. A positive imbalance makes Vzz more positive, but uneven p orbitals, which aren't counted, often outweigh it.", "The gradient at Au is less sure than the known error says. Those of linear gold(I) were 11 to 38% too small, and those of square-planar gold(III) up to 1.9 mm/s off, most of all where the measured one is near zero.", "At Cu1, Cu2 and Ge, a coarser mesh of k-points may change the gradient by up to a quarter, or by 0.04 × 10²¹ V/m² where it is small."]}, "run_times": {"this_property": ["r²SCAN single point with electric field gradients (8 atoms, 4,000 k-points): 2.0 min on 4 vCPUs (Intel Xeon).", "r²SCAN single point with electric field gradients on a coarser k-mesh as a check (8 atoms, 1,728 k-points): 68 s on 4 vCPUs (Intel Xeon).", "r²SCAN single point (8 atoms, 800 k-points): 25 s on 4 vCPUs (AMD EPYC).", "Together these used 14 vCPU-minutes."]}}